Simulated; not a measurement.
{"formula": "Pt3Au2", "space_group": "R-3m", "property": "orbital make-up of the electronic states", "method": {"name": "r²SCAN, with Löwdin's projections of the states", "program": "our DFT code", "known_error": "In our tests on 61 crystals, our DFT code and VASP agreed within 0.05 eV on a centre and 1 point on a share nine times in ten, but another choice of orbitals often changes a share by 10 to 60% of itself, and typically moves a centre by 0.1 eV, or by 0.3 for an early metal's d and 0.7 for a metal's p."}, "notes": ["Our DFT code projects the states on free atoms' orbitals, made orthogonal by Löwdin's method, and our own script averages over energy, so counts and shares are approximate.", "A shell's centre is the mean energy of the middle 80% of its filled states, over all its element's atoms, and its marks are the means around their 10% and 90% points. Its count includes its share of the bonds, so a formally empty shell has one too.", "Energies are from the Fermi level, and states are counted down to −12 eV. A shell may have gaps between its marks, so its centre is a mean and needn't be a level. Weight in a distant band can pull a mark far out, and the centre too.", "Densities of states are of both spins, and are converged to about 5%, except beside narrow peaks and in dips. Those at the Fermi level are averaged over about 0.1 eV, so beside a steep edge they take in its tail.", "The rest of the states lies in shells that aren't named, such as most elements' outer s, or in no orbital, as between the atoms. Most metals' empty p shells aren't projected on, so their neighbours' counts and shares take in part of that weight.", "These states are calculated without spin–orbit coupling, which would split Au 5d and Pt 5d."], "structure": {"cell": {"a": 2.813, "c": 35.239}, "sites": [["Pt", "3a", 0, 0, 0], ["Pt", "6c", 0, 0, 0.1991], ["Au", "6c", 0, 0, 0.4006]], "relaxed_in": "r²SCAN", "starting_structure": "a calculated one from the Alexandria database"}, "values": {"filled_shells": {"Pt 5d": {"electrons_per_atom": 9.0, "centre_eV": -2.93, "lower_mark_eV": -5.7, "upper_mark_eV": -0.6}, "Au 5d": {"electrons_per_atom": 9.7, "centre_eV": -4.25, "lower_mark_eV": -6.4, "upper_mark_eV": -1.6}}, "states_at_the_fermi_level_per_eV_per_atom": 1.03, "mean_states_per_eV_per_atom_in_ranges_from_the_fermi_level": {"−1.5 to 0 eV": 1.32, "−0.3 to 0 eV": 1.1, "0 to 0.3 eV": 0.69, "0 to 1.5 eV": 0.39}, "shares_at_the_fermi_level_percent": {"Pt 5d": 83, "Au 5d": 9, "the rest": 8}, "states_at_the_fermi_level_per_eV_per_atom_of_its_element": {"Pt 5d": 1.42, "Au 5d": 0.24}}, "ground_state": {"method": "r²SCAN", "program": "our DFT code", "energy_above_hull_meV_per_atom": 34, "magnetic_order": "none"}, "notes_on_the_results": {"notes": ["Within 1.5 eV of the Fermi level the density of states, per eV and atom and averaged over about 0.1 eV, is highest (1.61) at −0.80 eV. Within 1.5 eV of the Fermi level it is lowest (0.29) at +1.45 eV."]}, "run_times": {"this_property": ["Our DFT code, r²SCAN single point with density of states (5 atoms, 14×14×14 k-mesh, 27×27×27 k-mesh for the density of states): 32 s on 16 vCPUs (AMD EPYC)."]}}